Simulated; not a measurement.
{"property": "XPS core-level shifts at a defect", "host": "monoclinic ZrO₂", "formula": "ZrO2", "space_group": "P2_1/c", "defect": "Li on a site of Zr", "symbol": "Li_Zr(-1)", "charge": -1, "series": ["Core-level shifts of Li in monoclinic ZrO₂", "Core-level shifts of the host's atoms around a guest on a site of Zr in monoclinic ZrO₂"], "method": "Every value is calculated by DFT, and not measured, in the plane-wave PAW program VASP 6.6.1. The cell has 144 sites, on a lattice from r²SCAN in our DFT code, with one mean-value k-point, a cutoff of 410 eV and the PAW files Li_GW, O and Zr_sv. The start is the lowest state of this charge in an earlier search of many sites, shapes and spins, in r²SCAN and HSE06. Its relaxation is in the meta-GGA r²SCAN, as a closed shell. That state's bonds, charges and core levels are used to choose at most three atoms, within 5.5 Å of the defect. On that structure, r²SCAN, the screened hybrid HSE06 and the GGA PBEsol give each one's binding energy as the difference of two total energies (ΔSCF), without and with a whole core hole. Its electron leaves the cell, the valence electrons relax, and the atoms and the other core electrons are held. The hole has no spin, and there is no spin–orbit coupling. Such an energy holds a constant of the PAW file, so only its shift is given, from a reference in the same supercell. Our own code aligns each cell with the perfect one by its far atoms' core levels, and takes out the potential of a charged defect's images, as Kumagai and Oba's point charges (Phys. Rev. B 89, 195205) in the crystal's calculated static permittivity. Bader charges are from critic2, with the smooth valence density summed in the whole density's basins, so they can differ from all-electron ones. The warm-ups start from neutral atoms' density, which in a charged cell draws a harmless warning from VASP's mixer (BRMIX).", "definitions": "A positive shift is to a higher binding energy. It's that between two peaks of one sample, with one Fermi level, in the limit of few defects. A defect that moves the Fermi level also moves all the peaks together, which isn't counted. A charged defect's own potential is counted, with no screening by free carriers or by a nearby defect of the other sign. The initial-state part is from the Kohn–Sham core level in the ground state, and the screening part is the rest, which is negative where the electrons screen the hole better than at the reference. The final state is the one that an SCF with a closed shell reached, and there are no satellites, widths or intensities. Few atoms lie beside a dilute defect, so a shift doesn't show that its peak could be seen. A small v is a vacancy.", "lab_check": "This method missed its lab check, whose mark was a mean miss of 25%. On 36 shifts of a host's atom with one or two known bonds changed, r²SCAN's mean miss was 0.63 eV, or 56% of the measured shifts' mean size (59% in HSE06 and 52% in PBEsol). Of the 34 that were measured at 0.3 eV or more, it gave 33 the right sign and 1 almost no shift, but it gave the smaller shift of Si–H in silicon the wrong sign. All are lines of O, C, Si, Ge or As, so no metal's line was checked, and none was measured at a lone defect in a bulk crystal. They are of the same bond at a surface, at an interface or in a film, where its strain, screening and charge differ. Our shift was too large in 13 of the 14 where our defect was charged (mostly O–H), and too small in 15 of the 22 where it was neutral. On 6 shifts between two forms of a guest, mostly in heavily doped or implanted samples, r²SCAN's mean miss was 2.55 eV (89%), with every sign right. Most of that miss is from two shifts in SiO₂ between forms of opposite charge, which it made about 2.5 times too large.", "known_error": "In our tests in r²SCAN, a cell about twice as large moved 35 shifts at 16 charged defects by a mean 0.02 eV (1.5% of their mean size) and at most 0.08, and 12 shifts at 6 neutral ones by a mean 0.04 eV (6%) and at most 0.15, at a deep defect in silicon. A cutoff of 600 eV with harder PAW files for the light elements moved 20 shifts by a mean 0.01 eV (0.7%). Like atoms' core levels in the perfect cells differ by up to 0.04 eV, and mostly by under 0.01, so a shift of under 0.1 eV means little. Searching 47 defects again, with three times the random moves, found a state that was over 0.1 eV lower at 5 of their 154 stable charges (3%), all in oxides.", "lines": [{"line": "Li 1s", "atom": "Li1", "which": "the defect's own Li", "neighbours_in_r²SCAN": "5 O at 1.96 to 2.32 Å", "Bader_charge_in_r²SCAN_e": 0.88, "against": "the line of Li_Zr(-3) in the same crystal", "shift_eV": {"r²SCAN": 0.37, "HSE06": 0.4, "PBEsol": 0.35}, "agreement_between_methods": "The three methods agree on the sign. They span 0.05 eV, or 13% of their mean size.", "parts_in_r²SCAN_eV": {"initial_state": 0.39, "screening": -0.02}, "alignment_and_images_included_in_r²SCAN_eV": 0.31, "reference_sites_in_r²SCAN": [{"neighbours": "6 O at 1.95 to 2.50 Å", "Bader_charge_e": 0.89}]}, {"line": "O 1s", "atom": "O4", "which": "the O whose bonds the defect changes most, or one of several such, which is on or near a site of its own, 2.1 Å from the nearest part of the defect", "neighbours_in_r²SCAN": "1 O at 1.49 Å, 1 Li at 2.08 Å and 1 Zr at 2.17 Å", "Bader_charge_in_r²SCAN_e": -0.71, "against": "the line of O on the same kind of site in the perfect crystal", "shift_eV": {"r²SCAN": 1.68, "HSE06": 1.74, "PBEsol": 1.57}, "shift_from_the_mean_line_of_all_its_sites_eV": {"r²SCAN": 1.45, "HSE06": 1.49, "PBEsol": 1.35}, "agreement_between_methods": "The three methods agree on the sign. They span 0.17 eV, or 10% of their mean size.", "parts_in_r²SCAN_eV": {"initial_state": 1.44, "screening": 0.24}, "alignment_and_images_included_in_r²SCAN_eV": -0.32, "reference_sites_in_r²SCAN": [{"share": 0.5, "neighbours": "4 Zr at 2.15 to 2.27 Å", "Bader_charge_e": -1.36, "shift_from_the_mean_eV": 0.22}, {"is_this_atom's": true, "share": 0.5, "neighbours": "3 Zr at 2.05 to 2.16 Å", "Bader_charge_e": -1.3, "shift_from_the_mean_eV": -0.22}]}, {"line": "Zr 3d", "atom": "Zr17", "which": "the Zr whose bonds the defect changes most, or one of several such, which is on or near a site of its own, 3.7 Å from the nearest part of the defect", "neighbours_in_r²SCAN": "6 O at 2.05 to 2.23 Å", "Bader_charge_in_r²SCAN_e": 2.62, "against": "the line of Zr in the perfect crystal", "shift_eV": {"r²SCAN": -0.13, "HSE06": -0.11, "PBEsol": -0.12}, "agreement_between_methods": "The three methods agree on the sign. They span 0.02 eV, or 17% of their mean size.", "parts_in_r²SCAN_eV": {"initial_state": -0.13, "screening": 0.0}, "alignment_and_images_included_in_r²SCAN_eV": -0.31, "reference_sites_in_r²SCAN": [{"neighbours": "7 O at 2.05 to 2.27 Å", "Bader_charge_e": 2.66}]}], "structure_in_r²SCAN": {"shape": "One Li lies 0.36 Å from a 7-fold site of Zr, with 5 O at 1.96 to 2.32 Å. Of the host's other atoms, these have drawn together: O–O from 2.80 to 1.49 Å. Of the host's other atoms, these have drawn apart: Zr–O from 2.16 to 2.95 Å.", "largest_force_eV_per_Å": 0.02, "triplet_above_the_closed_shell_at_this_structure_and_k_point_eV": 2.97, "nearest_and_most_shifted_atoms": {"columns": "atom, x, y and z (Å from the defect's middle), Bader charge (e), and initial-state shift (eV; Li 1s, O 1s and Zr 3d) from its own site in the perfect crystal, or for one of the defect's own atoms from its reference", "rows": ["Li1 0.000 0.000 0.000 +0.88 +0.39", "O2 1.702 0.862 0.431 -1.27 -0.69", "O3 -0.777 1.203 -1.425 -1.34 -0.73", "O4 1.074 -1.782 0.083 -0.71 +1.44", "O5 -1.230 1.264 1.308 -1.33 -0.56", "O6 0.997 -1.440 1.527 -0.75 +1.86", "O7 -1.207 -1.501 -1.674 -1.32 -0.50", "O8 -1.718 -1.547 1.171 -1.33 -0.67", "Zr9 -2.272 2.214 -0.356 +2.66 -0.34", "Zr10 2.440 0.127 2.173 +2.64 -0.10", "Zr11 -1.845 0.083 -2.949 +2.65 -0.25", "O12 2.099 1.601 -2.280 -1.30 -0.19", "Zr13 -2.698 0.069 2.238 +2.66 -0.28", "O14 1.150 1.451 3.039 -1.31 -0.13", "O15 -3.538 0.770 0.384 -1.29 -0.26", "Zr16 2.835 2.256 -0.363 +2.63 -0.45", "Zr17 0.262 -2.556 -2.644 +2.62 -0.13"]}, "references": {"Li_Zr(-3)": "One Li lies on a 7-fold site of Zr, with 6 O at 1.95 to 2.50 Å."}, "primitive_cell_Å": ["5.1534 0.0000 -0.0098", "0.0000 5.2249 0.0000", "-0.8617 0.0000 5.2606"], "supercell_matrix": [[-1, -2, -1], [1, -2, 1], [-2, 1, 1]], "nearest_image_Å": 12.5}, "run_times": ["r²SCAN relaxation in VASP, with core levels and a triplet's single point, 2 runs (144 atoms): 1,835 to 2,663 s each on 16 vCPUs (AMD EPYC).", "r²SCAN relaxation of the perfect cell in VASP, with core levels and Bader charges (144 atoms): 405 s on 16 vCPUs (AMD EPYC).", "r²SCAN single point in VASP, and its Bader charges in critic2, 3 runs (144 atoms): 244 to 340 s each on 16 vCPUs (AMD EPYC, Intel Xeon).", "r²SCAN single points without a core hole and with each, in VASP, from a semilocal warm-up, 4 runs (144 atoms): 577 to 788 s each on 16 vCPUs (AMD EPYC).", "HSE06 single point without a core hole, in VASP, from a semilocal warm-up, 3 runs (144 atoms): 1,055 to 1,351 s each on 16 vCPUs (AMD EPYC).", "HSE06 single point with a core hole, in VASP, from a semilocal warm-up, 7 runs (144 atoms): 1,004 to 1,564 s each on 16 vCPUs (AMD EPYC, Intel Xeon).", "PBEsol single points without a core hole and with each, in VASP, from a semilocal warm-up, 4 runs (144 atoms): 195 to 982 s each on 16 vCPUs (AMD EPYC, Intel Xeon).", "PBEsol single point without a core hole, in VASP, from a semilocal warm-up (144 atoms): 140 s on 16 vCPUs (AMD EPYC)."]}